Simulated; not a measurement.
{"formula": "Gd2Te4O11", "space_group": "C2/c", "property": "orbital make-up of the electronic states", "method": {"name": "r²SCAN, with Löwdin's projections of the states", "program": "our DFT code", "known_error": "In our tests on 61 crystals, our DFT code and VASP agreed within 0.05 eV on a centre and 1 point on a share nine times in ten, but another choice of orbitals often changes a share by 10 to 60% of itself, and typically moves a centre by 0.1 eV, or by 0.3 for an early metal's d and 0.7 for a metal's p."}, "notes": ["Our DFT code projects the states on free atoms' orbitals, made orthogonal by Löwdin's method, and our own script averages over energy, so counts and shares are approximate.", "A shell's centre is the mean energy of the middle 80% of its filled states, over all its element's atoms, and its marks are the means around their 10% and 90% points. Its count includes its share of the bonds, so a formally empty shell has one too.", "What a shell has below the lowest energy that is counted, as in the 2s bands of N, O and F, is left out, so its count can be short.", "r²SCAN puts Gd's filled 4f states about 3 eV too high, and its empty ones too low.", "Energies are from the valence-band top, and states are counted down to −12 eV, or −17 for Te 5s. A shell may have gaps between its marks, so its centre is a mean and needn't be a level. Weight in a distant band can pull a mark far out, and the centre too.", "The shares of the highest filled and the lowest empty state are means over any states that are degenerate with them. Those within 0.3 eV can differ, since a flatter band nearby can outweigh that state.", "The rest of the states lies in shells that aren't named, such as most elements' outer s, or in no orbital, as between the atoms. Most metals' empty p shells aren't projected on, so their neighbours' counts and shares take in part of that weight.", "The d shell of Gd is wide enough to take in part of the neighbours' states, so its weight in the filled states can be too high.", "These states are calculated without spin–orbit coupling, which would split Gd 4f and Te 5p.", "The remaining notes are on the crystal's structure and ground state.", "The gap in r²SCAN is typically 20 to 30% too narrow, by our tests.", "r²SCAN can choose the wrong magnetic order, or give one to a crystal that really has none."], "values": {"filled_shells": {"Gd 5d": {"electrons_per_atom": 1.1, "centre_eV": -3.27, "lower_mark_eV": -6.0, "upper_mark_eV": -1.3}, "Gd 4f": {"electrons_per_atom": 7.1, "centre_eV": -2.61, "lower_mark_eV": -2.9, "upper_mark_eV": -2.0}, "Te 5s": {"electrons_per_atom": 1.3, "centre_eV": -8.05, "lower_mark_eV": -10.4, "upper_mark_eV": -0.8}, "Te 5p": {"electrons_per_atom": 1.9, "centre_eV": -4.24, "lower_mark_eV": -6.1, "upper_mark_eV": -1.2}, "O 2p": {"electrons_per_atom": 5.0, "centre_eV": -2.57, "lower_mark_eV": -5.7, "upper_mark_eV": -0.8}}, "shares_within_0.3_eV_of_the_valence_band_top_percent": {"O 2p": 70, "Te 5s": 14, "Te 5p": 10, "Gd 5d": 2, "Gd 4f": 1, "the rest": 3}, "shares_within_0.3_eV_of_the_conduction_band_bottom_percent": {"Te 5p": 48, "O 2p": 19, "Gd 5d": 7, "Gd 4f": 7, "Te 5s": 4, "the rest": 15}, "shares_of_the_highest_filled_state_percent": {"O 2p": 73, "Te 5s": 13, "Te 5p": 10, "Gd 4f": 1, "the rest": 3}, "shares_of_the_lowest_empty_state_percent": {"Te 5p": 48, "O 2p": 19, "Gd 5d": 9, "Te 5s": 6, "Gd 4f": 3, "the rest": 14}}, "structure": {"cell": {"a": 12.508, "b": 5.176, "c": 16.238, "beta": 105.54}, "sites": [["Gd", "8f", 0.1184, 0.2477, 0.0369], ["Te", "8f", 0.1202, 0.2223, 0.6993], ["Te", "8f", 0.1298, 0.2196, 0.3738], ["O", "4e", 0, 0.6515, 0.25], ["O", "8f", 0.0244, 0.0854, 0.5976], ["O", "8f", 0.0716, 0.3866, 0.4546], ["O", "8f", 0.1462, 0.4462, 0.1683], ["O", "8f", 0.2076, 0.0428, 0.9453], ["O", "8f", 0.2472, 0.0658, 0.6267]], "relaxed_in": "r²SCAN", "starting_structure": "a measured one from the Crystallography Open Database"}, "ground_state": {"method": "r²SCAN", "program": "our DFT code", "energy_above_hull_meV_per_atom": 0, "magnetic_order": "antiferromagnetic"}, "run_times": {"this_property": ["Our DFT code, r²SCAN single point with density of states (34 atoms, 6×6×6 k-mesh, 12×12×12 k-mesh for the density of states, spin-polarised): 27 min on 16 vCPUs (AMD EPYC)."]}}